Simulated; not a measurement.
{"series": "A molecule breaks one of a surface atom's bonds (the etchant: HF; the proton's relay: NH₃; the surface: amorphous Si₂N₂O with 1.7 NH₂, 3.4 OH and 3.4 NH per nm²; the site: 2; the bond: to *N (a back bond); the atom's bonds to the solid: 3)", "what_changes": "the atom's end groups", "about": "These values are gathered from the members' own records, and the series may have further members that aren't given here. A pair of members is compared in the methods that have both. The methods disagree on it if two put it in opposite orders, each by more than any stated margin, and it's otherwise too close to tell if one is within that margin. Signs are counted likewise. A percentage is null where the mean size is within the margin. Agreement between methods doesn't show that they're right.", "quantities": [{"quantity": "the barrier from the lowest earlier minimum on the surface to the saddle, in eV", "methods_and_checks": ["Plane-wave PAW DFT on slabs in VASP 6.6.1, with no zero-point terms. A learned potential proposed the structures, r²SCAN+rVV10 converged them, and any other method is a single point on those. Where 17 saddles from the same search were set against experiments, mostly for small molecules on silicon and metals, r²SCAN+rVV10's energy from the gas was off by 0.38 eV on average (70% of their mean size), and too low in 16. Against seven measured activation energies of eliminations from silanes, halodisilanes and germanes in the gas, r²SCAN+rVV10 with zero-point terms was off by 0.18 eV on average (8%), and missed our mark on the changes between like reactions (0.28 eV off, or about 100% of their mean size). On those molecules ωB97M-V (7%) and CCSD(T) (5%) met our marks. The highest step of one atom's removal didn't predict the measured activation energies of eight whole etches of Si and SiO₂, and missed our mark. Three of those, all by halogens or their atoms, had a stage for which no path to a stable product was found, and the other five were off by 0.8 eV on average (about 80%). These checks, and any counts of repeated searches, are from calculations in our DFT code, another code. The quickest 26 of 28 steps that were searched afresh in both codes had the same sort of outcome, though in one a search found only a part of the path. Their r²SCAN+rVV10 barriers and other energies differed by a mean 0.018 eV (under 2%), and by at most 0.05 eV but for two reaction energies (0.13 and 0.28 eV), whose searches probably found different products. The other 2 weren't compared. RPBE has no dispersion term, so can put a state that dispersion binds, as it does a large adsorbed molecule, far too high. The methods' agreement is therefore also counted without it."]}, {"quantity": "the largest rise on the whole way from the reactants to the products, any desorption included, in eV", "methods_and_checks": ["Plane-wave PAW DFT on slabs in VASP 6.6.1, with no zero-point terms. A learned potential proposed the structures, r²SCAN+rVV10 converged them, and any other method is a single point on those. Where 17 saddles from the same search were set against experiments, mostly for small molecules on silicon and metals, r²SCAN+rVV10's energy from the gas was off by 0.38 eV on average (70% of their mean size), and too low in 16. Against seven measured activation energies of eliminations from silanes, halodisilanes and germanes in the gas, r²SCAN+rVV10 with zero-point terms was off by 0.18 eV on average (8%), and missed our mark on the changes between like reactions (0.28 eV off, or about 100% of their mean size). On those molecules ωB97M-V (7%) and CCSD(T) (5%) met our marks. The highest step of one atom's removal didn't predict the measured activation energies of eight whole etches of Si and SiO₂, and missed our mark. Three of those, all by halogens or their atoms, had a stage for which no path to a stable product was found, and the other five were off by 0.8 eV on average (about 80%). These checks, and any counts of repeated searches, are from calculations in our DFT code, another code. The quickest 26 of 28 steps that were searched afresh in both codes had the same sort of outcome, though in one a search found only a part of the path. Their r²SCAN+rVV10 barriers and other energies differed by a mean 0.018 eV (under 2%), and by at most 0.05 eV but for two reaction energies (0.13 and 0.28 eV), whose searches probably found different products. The other 2 weren't compared. RPBE has no dispersion term, so can put a state that dispersion binds, as it does a large adsorbed molecule, far too high. The methods' agreement is therefore also counted without it."]}, {"quantity": "the saddle's energy from the gas, in eV", "methods_and_checks": ["Plane-wave PAW DFT on slabs in VASP 6.6.1, with no zero-point terms. A learned potential proposed the structures, r²SCAN+rVV10 converged them, and any other method is a single point on those. Where 17 saddles from the same search were set against experiments, mostly for small molecules on silicon and metals, r²SCAN+rVV10's energy from the gas was off by 0.38 eV on average (70% of their mean size), and too low in 16. Against seven measured activation energies of eliminations from silanes, halodisilanes and germanes in the gas, r²SCAN+rVV10 with zero-point terms was off by 0.18 eV on average (8%), and missed our mark on the changes between like reactions (0.28 eV off, or about 100% of their mean size). On those molecules ωB97M-V (7%) and CCSD(T) (5%) met our marks. The highest step of one atom's removal didn't predict the measured activation energies of eight whole etches of Si and SiO₂, and missed our mark. Three of those, all by halogens or their atoms, had a stage for which no path to a stable product was found, and the other five were off by 0.8 eV on average (about 80%). These checks, and any counts of repeated searches, are from calculations in our DFT code, another code. The quickest 26 of 28 steps that were searched afresh in both codes had the same sort of outcome, though in one a search found only a part of the path. Their r²SCAN+rVV10 barriers and other energies differed by a mean 0.018 eV (under 2%), and by at most 0.05 eV but for two reaction energies (0.13 and 0.28 eV), whose searches probably found different products. The other 2 weren't compared. RPBE has no dispersion term, so can put a state that dispersion binds, as it does a large adsorbed molecule, far too high. The methods' agreement is therefore also counted without it."], "members": [{"member": "(NH₂)", "note": "Its own record lists a doubt. In its adsorbed complex a proton is shared or has passed to a base.", "r²SCAN+rVV10": -0.43, "HSE06-D3(BJ)": -0.2, "rev-vdW-DF2": -0.33, "RPBE": 0.63}, {"member": "F", "note": "Its own record lists a doubt. In its adsorbed complex a proton is shared or has passed to a base. Its path passes a lower adduct in which the bond stays as a dative one (intermediate 3, 0.31 eV below the product in r²SCAN+rVV10 with the relay still bound, and perhaps far less without it), and like steps that are written as additions stop at that adduct.", "r²SCAN+rVV10": -0.62, "HSE06-D3(BJ)": -0.38, "rev-vdW-DF2": -0.48, "RPBE": 0.51}], "agreement": {"margin": 0.03, "all methods but RPBE": {"on_each_member's_sign": {"agree": 2, "disagree": 0}, "on_each_pair's_order": {"agree": 1, "disagree": 0}}, "all methods": {"on_each_member's_sign": {"agree": 0, "disagree": 2}, "on_each_pair's_order": {"agree": 1, "disagree": 0}}, "HSE06-D3(BJ) against r²SCAN+rVV10": {"on_each_member's_sign": {"agree": 2, "disagree": 0}, "on_each_pair's_order": {"agree": 1, "disagree": 0}, "mean_difference": 0.235, "mean_absolute_difference_as_percent_of_the_mean_size": 44.8, "mean_absolute_difference_in_changes_between_members_as_percent_of_their_mean_size": 5.3}, "rev-vdW-DF2 against r²SCAN+rVV10": {"on_each_member's_sign": {"agree": 2, "disagree": 0}, "on_each_pair's_order": {"agree": 1, "disagree": 0}, "mean_difference": 0.12, "mean_absolute_difference_as_percent_of_the_mean_size": 22.9, "mean_absolute_difference_in_changes_between_members_as_percent_of_their_mean_size": 21.1}, "RPBE against r²SCAN+rVV10": {"on_each_member's_sign": {"agree": 0, "disagree": 2}, "on_each_pair's_order": {"agree": 1, "disagree": 0}, "mean_difference": 1.09, "mean_absolute_difference_as_percent_of_the_mean_size": 208.6, "mean_absolute_difference_in_changes_between_members_as_percent_of_their_mean_size": 36.8}}}, {"quantity": "the adsorption energy, in eV", "methods_and_checks": ["Plane-wave PAW DFT on slabs in VASP 6.6.1, with no zero-point terms. A learned potential proposed the structures, r²SCAN+rVV10 converged them, and any other method is a single point on those. Where 17 saddles from the same search were set against experiments, mostly for small molecules on silicon and metals, r²SCAN+rVV10's energy from the gas was off by 0.38 eV on average (70% of their mean size), and too low in 16. Against seven measured activation energies of eliminations from silanes, halodisilanes and germanes in the gas, r²SCAN+rVV10 with zero-point terms was off by 0.18 eV on average (8%), and missed our mark on the changes between like reactions (0.28 eV off, or about 100% of their mean size). On those molecules ωB97M-V (7%) and CCSD(T) (5%) met our marks. The highest step of one atom's removal didn't predict the measured activation energies of eight whole etches of Si and SiO₂, and missed our mark. Three of those, all by halogens or their atoms, had a stage for which no path to a stable product was found, and the other five were off by 0.8 eV on average (about 80%). These checks, and any counts of repeated searches, are from calculations in our DFT code, another code. The quickest 26 of 28 steps that were searched afresh in both codes had the same sort of outcome, though in one a search found only a part of the path. Their r²SCAN+rVV10 barriers and other energies differed by a mean 0.018 eV (under 2%), and by at most 0.05 eV but for two reaction energies (0.13 and 0.28 eV), whose searches probably found different products. The other 2 weren't compared. RPBE has no dispersion term, so can put a state that dispersion binds, as it does a large adsorbed molecule, far too high. The methods' agreement is therefore also counted without it."]}]}